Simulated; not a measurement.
{"material": "amorphous B₇₅C₂₅ at 2.487 g/cm³", "family": "covalent amorphous films", "design": {"base": "B", "second": "C", "second_percent": 25, "third": null, "third_percent": 0, "fourth": null, "fourth_percent": 0, "packing": 93}, "nominal_atomic_percent": {"B": 75.0, "C": 25.0}, "method": "One cell of this glass, which learned potentials quenched from the melt and DFT then relaxed. One cell's values scatter about the glass's. Springs hindered gas molecules from forming while it was hot, and where there is Si they also hinder any O from bonding to C or H. The density is an input. So fast a quench leaves far more dangling bonds than a real film has, and the composition may really crystallise or unmix. VASP then calculated the cells in r²SCAN+rVV10 at one k-point, without spin. A cell counts as relaxed if no force is over 0.15 eV/Å. A learned potential proposes how the ions follow a strain or a field, and directions in which it slides are pinned. That can leave one cell's modulus a fifth too high. The moduli are Voigt's averages, an upper bound. Neighbours are counted within 0.4 Å of the sum of their covalent radii but not across four-membered rings, and their means are over the atoms other than hydrogen. The mean bond length averages each kind of bond's median, and leaves out bonds to hydrogen. The formation energy is from the elements' crystals and molecules, whose runs had their own cutoff and k-meshes, with no correction. The electrons' responses are plain r²SCAN's. The spectrum is of independent electrons on a finer mesh, with the empty bands raised by HSE06's shift. The index is at 633 nm, from ε∞ in a finite field, with that spectrum's dispersion. A defect's absorption can pull a cell's index below √ε∞.", "check_against_measurements": {"summary": "Against measurements on deposited films, at their measured densities, this method's mean error, and its root-mean-square error in a change, were: Young's modulus 15% high and 31% (9 cases, and 4 with no value); index 31% high and 76% (10 cases, and 7 with no value); dielectric constant κ 4% low and 23% (13 cases, and 1 with no value). Over amorphous materials of all sorts, they were 1% high and 2% for 50 bond lengths, and 1% high and 13% for 53 coordination numbers. The index did no better than predicting no change. No formation energy or thermal conductivity was compared.", "properties": {"Young's modulus": {"bar": "missed, with an error in a change of 31%, against a bar of 22% and 143% for predicting no change", "least_change_taken_as_resolved": "37%"}, "dielectric constant κ": {"bar": "missed, with an error in a change of 23%, against a bar of 15% and 40% for predicting no change", "least_change_taken_as_resolved": "27%"}, "mean bond length": {"bar": "missed, with an error in a change of 2.7% among films, against a bar of 2% and 22% for predicting no change", "least_change_taken_as_resolved": "4%"}, "mean coordination number": {"bar": "missed, with an error in a change of 13% (15% among films), against a bar of 10% and 69% for predicting no change", "least_change_taken_as_resolved": "17%"}}, "failed": {"refractive index": "an error in a change of 76%, against a bar of 3.5% and 18% for predicting no change"}}, "doubts": ["Its gap in r²SCAN is under 0.25 eV on the spectrum's finer mesh, and defect levels often inflate such a cell's ε∞, which here is 14.4."], "atoms_in_the_cell": {"B": 74, "C": 25}, "density_g_per_cm3": 2.487, "youngs_modulus_gpa": 411.836, "mean_coordination": 5.293, "mean_bond_length_angstrom": 1.738, "formation_energy_ev_per_atom": 0.251, "pressure_gpa": -3.577, "bulk_modulus_gpa": 203.841, "shear_modulus_gpa": 177.016, "electronic_dielectric_constant": 14.353, "hse06_gap_between_levels_at_gamma_ev": 1.042, "failures": [], "structure_from_the_learned_potential": {"cubic_cell_side_angstrom": 9.023, "positions_angstrom": {"B": [[3.658, 3.197, 4.04], [2.563, 1.47, 1.759], [7.019, 3.83, 6.961], [7.037, 4.866, 1.882], [5.788, 0.02, 4.446], [8.23, 2.717, 0.16], [3.118, 6.103, 0.421], [7.67, 7.26, 6.193], [0.539, 7.135, 6.011], [5.311, 0.966, 8.665], [7.018, 7.332, 8.735], [4.816, 6.949, 6.54], [3.519, 5.737, 5.846], [2.28, 4.087, 4.624], [8.688, 1.203, 8.5], [4.288, 0.611, 2.306], [0.621, 2.662, 8.148], [3.087, 7.426, 5.96], [0.55, 3.96, 0.65], [1.853, 7.009, 8.319], [8.105, 6.243, 2.145], [8.767, 2.751, 1.762], [3.789, 2.492, 2.486], [4.082, 2.273, 8.388], [1.176, 4.888, 2.169], [0.863, 1.483, 2.246], [3.159, 8.693, 4.618], [4.573, 7.177, 3.278], [5.735, 2.493, 0.279], [6.328, 0.583, 7.258], [2.329, 7.14, 4.286], [3.843, 3.374, 7.038], [8.576, 6.971, 0.566], [6.2, 6.382, 2.34], [1.332, 0.356, 6.765], [5.616, 3.94, 6.051], [7.533, 3.531, 3.086], [2.264, 5.323, 8.22], [6.019, 5.508, 6.666], [5.813, 1.238, 5.732], [2.683, 1.353, 0.062], [5.373, 4.84, 1.236], [7.304, 0.054, 3.593], [8.51, 4.35, 4.512], [8.404, 0.984, 4.693], [3.166, 2.975, 0.893], [5.277, 5.417, 5.059], [2.364, 7.641, 0.959], [5.512, 2.232, 2.216], [1.733, 0.859, 4.415], [5.959, 0.843, 1.356], [6.988, 4.677, 0.161], [8.531, 8.132, 4.841], [4.612, 0.974, 7.071], [7.442, 5.35, 3.546], [8.444, 1.088, 1.257], [2.271, 4.452, 0.801], [0.729, 0.274, 0.416], [5.226, 6.361, 8.053], [7.197, 7.682, 1.457], [6.836, 7.653, 4.64], [5.98, 8.147, 6.148], [2.499, 5.996, 1.971], [4.602, 2.616, 5.647], [3.75, 4.994, 4.219], [2.881, 2.535, 5.512], [5.303, 3.591, 4.398], [0.134, 5.837, 3.63], [0.225, 2.985, 3.39], [3.401, 0.03, 6.39], [7.908, 5.638, 6.904], [5.488, 7.383, 0.723], [0.638, 3.586, 6.781], [8.492, 5.253, 0.8]], "C": [[4.464, 8.725, 3.635], [4.697, 5.98, 0.379], [1.772, 7.722, 6.909], [4.746, 3.355, 1.371], [0.738, 7.004, 4.484], [7.809, 5.92, 8.506], [8.399, 4.224, 6.155], [7.287, 0.16, 1.965], [6.765, 1.421, 4.436], [1.0, 4.348, 3.689], [3.32, 6.253, 3.277], [0.572, 1.457, 3.78], [3.248, 0.012, 0.967], [0.911, 7.765, 0.445], [1.328, 1.217, 8.197], [7.936, 0.512, 7.309], [8.818, 0.494, 6.11], [4.776, 8.866, 0.742], [6.905, 3.316, 8.524], [6.325, 2.644, 3.535], [7.18, 8.222, 7.426], [6.188, 6.349, 4.011], [2.935, 4.725, 6.967], [2.505, 0.996, 5.629], [2.045, 3.749, 6.162]]}}, "structure_relaxed_by_dft": {"cubic_cell_side_angstrom": 9.023, "positions_angstrom": {"B": [[3.632, 3.183, 4.03], [2.578, 1.442, 1.782], [6.964, 3.835, 6.96], [7.038, 4.869, 1.883], [5.811, 0.017, 4.451], [8.206, 2.755, 0.17], [3.093, 6.067, 0.349], [7.747, 7.273, 6.175], [0.585, 7.31, 5.972], [5.288, 0.943, 8.658], [6.99, 7.346, 8.708], [4.909, 6.834, 6.528], [3.473, 5.743, 5.856], [2.294, 4.124, 4.627], [8.658, 1.217, 8.529], [4.273, 0.588, 2.327], [0.579, 2.672, 8.165], [3.078, 7.391, 5.922], [0.492, 4.013, 0.561], [1.757, 6.973, 8.264], [8.104, 6.274, 2.125], [8.815, 2.876, 1.796], [3.784, 2.451, 2.502], [4.01, 2.181, 8.319], [1.139, 4.073, 2.144], [0.886, 1.432, 2.217], [3.184, 8.683, 4.624], [4.658, 7.157, 3.336], [5.696, 2.485, 0.264], [6.319, 0.594, 7.251], [2.33, 7.169, 4.239], [3.736, 3.311, 7.009], [8.596, 6.979, 0.582], [6.287, 6.432, 2.324], [1.327, 0.434, 6.783], [5.611, 3.908, 6.024], [7.546, 3.567, 3.082], [2.122, 5.311, 8.211], [6.127, 5.533, 6.59], [5.821, 1.36, 5.787], [2.689, 1.34, 0.069], [5.368, 4.788, 1.268], [7.306, 0.092, 3.62], [8.485, 4.382, 4.514], [8.392, 1.043, 4.726], [3.167, 2.95, 0.886], [5.27, 5.479, 5.052], [2.392, 7.67, 0.882], [5.534, 2.223, 2.223], [1.718, 0.922, 4.394], [5.938, 0.812, 1.411], [7.061, 4.654, 0.193], [8.559, 8.193, 4.831], [4.626, 0.853, 7.077], [7.448, 5.407, 3.539], [8.453, 1.108, 1.285], [2.269, 4.433, 0.843], [0.705, 0.285, 0.461], [5.325, 6.417, 8.167], [7.215, 7.716, 1.455], [6.873, 7.692, 4.65], [6.018, 8.067, 6.162], [2.774, 5.927, 1.943], [4.59, 2.655, 5.589], [3.774, 4.992, 4.232], [2.862, 2.529, 5.505], [5.239, 3.654, 4.326], [0.108, 5.867, 3.689], [0.183, 3.029, 3.473], [3.312, 9.015, 6.416], [7.868, 5.584, 6.899], [5.512, 7.397, 0.728], [0.6, 3.535, 6.77], [8.498, 5.298, 0.769]], "C": [[4.495, 8.717, 3.651], [4.687, 5.873, 0.401], [1.823, 7.799, 6.917], [4.72, 3.312, 1.384], [0.767, 7.059, 4.444], [7.79, 5.932, 8.49], [8.383, 4.212, 6.123], [7.287, 0.191, 1.992], [6.727, 1.454, 4.466], [1.009, 4.433, 3.712], [3.376, 6.245, 3.26], [0.554, 1.524, 3.783], [3.251, 0.011, 0.919], [0.916, 7.77, 0.497], [1.3, 1.225, 8.232], [7.941, 0.516, 7.317], [8.836, 0.577, 6.125], [4.789, 8.856, 0.752], [6.841, 3.344, 8.525], [6.324, 2.68, 3.533], [7.21, 8.228, 7.409], [6.17, 6.408, 3.99], [2.894, 4.732, 6.972], [2.481, 0.999, 5.614], [2.031, 3.72, 6.18]]}}, "run_times": ["melt and quenches on learned NEPs in LAMMPS, and an anneal on PET-MAD-S 1.6, 6 runs (99 to 101 atoms): 3,976 to 6,648 s each on 4 vCPUs (AMD EPYC, Intel Xeon).", "r²SCAN+rVV10 relaxation in VASP, 6 runs (99 to 101 atoms): 394 to 711 s each on 16 vCPUs (AMD EPYC, Intel Xeon).", "r²SCAN response to a field in VASP, with no result, 3 runs: 1,580 to 2,939 s each on 16 vCPUs (AMD EPYC, Intel Xeon).", "r²SCAN+rVV10 elastic constants in VASP, 6 runs (99 to 101 atoms): 487 to 1,316 s each on 16 vCPUs (AMD EPYC, Intel Xeon).", "HSE06 levels in VASP, 4 runs (99 to 101 atoms): 51 to 86 s each on 16 vCPUs (AMD EPYC).", "r²SCAN optical spectrum in VASP, 4 runs (99 to 101 atoms): 162 to 529 s each on 16 vCPUs (AMD EPYC, Intel Xeon).", "r²SCAN response to a field in VASP (99 atoms): 614 s on 16 vCPUs (AMD EPYC).", "r²SCAN+rVV10 force constants in VASP (99 atoms): 452 s on 16 vCPUs (Intel Xeon)."]}